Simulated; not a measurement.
{"formula": "Hg3O2(SO4)", "space_group": "P3_121", "property": "one free layer's structure and bands, and the energy to peel it off the crystal", "method": {"name": "r²SCAN+rVV10, with HSE06 for the gap that is marked so", "program": "dft", "known_error": "In our tests its exfoliation energies lay within the wide scatter of measurements for three crystals and 35% under the one measurement for a fourth, the gaps of 11 monolayers were on average a fifth narrower than tunnelling spectra give on a substrate (which itself narrows them), and the ionisation energies of three dichalcogenides were within 0.15 eV of the usual values on a substrate, so that with the narrow gaps their affinities came out 0.4 to 0.6 eV too large, while wide-gap BN's ionisation energy was 1.5 eV too small. Those tests were all without HSE06."}, "notes": ["Energies are for each Å² that the layer has in the crystal.", "Here k is in the reciprocal vectors of the layer's cell.", "The layer's other figures leave out spin–orbit coupling.", "The layer was relaxed with about 14 Å of vacuum between its images, keeping its symmetry, and wasn't tested for distortions or unstable vibrations. Its cell is converged to about 0.3% by its stress, with any steps made between relaxations in fixed cells.", "The space group and the ground state are the bulk crystal's, as are the sizes of the errors in the later notes, though their warnings about the method hold for the layer too."], "caution": "Some of these results are doubtful; see the notes after them.", "structure": {"free_layer": {"layer_group_in_its_standard_setting": "c211", "cell": {"a": 6.965, "b": 6.919, "gamma": 119.78}, "columns": ["element", "x", "y", "height_Å"], "atoms": [["Hg", 0.4967, 0.6979, -0.038], ["Hg", 0.0, 0.7028, 0.0], ["Hg", 0.5033, 0.2011, 0.038], ["S", 0.0, 0.2205, 0.0], ["O", 0.1301, 0.4111, -0.924], ["O", 0.8499, 0.0223, -0.809], ["O", 0.6706, 0.5357, -0.401], ["O", 0.3294, 0.8651, 0.401], ["O", 0.1501, 0.1724, 0.809], ["O", 0.8699, 0.281, 0.924]], "relaxed_in": "r²SCAN+rVV10"}, "bulk_crystal": {"cell": {"a": 7.06, "c": 10.008}, "sites": [["Hg", "3a", 0.2933, 0, "1/3"], ["Hg", "6c", 0.1916, 0.6843, 0.0173], ["S", "3a", 0.7711, 0, "1/3"], ["O", "6c", 0.0302, 0.1912, 0.9281], ["O", "6c", 0.1129, 0.7036, 0.7657], ["O", "6c", 0.1507, 0.6725, 0.285]], "relaxed_in": "r²SCAN+rVV10", "starting_structure": "a calculated one from the Materials Project"}}, "values": {"exfoliation_energy_meV_per_Å2": 40.0, "exfoliation_energy_meV_per_atom": 173, "layer_band_gap_eV": 1.29, "layer_gap_is_direct": false, "layer_least_direct_gap_eV": 1.91, "layer_valence_top_at": "k = (0.5, 0)", "layer_conduction_bottom_at": "Γ", "layer_band_gap_hse06_eV": 2.43, "layer_band_gap_with_spin_orbit_eV": 1.26, "layer_ionisation_energy_eV": 6.5, "layer_electron_affinity_eV": 5.21, "layer_magnetic_order": "none", "layer_thickness_between_outermost_nuclei_Å": 1.85, "layer_strain_when_freed_percent": {"least": -2.0, "greatest": -1.1}, "layer_spacing_in_the_crystal_Å": 3.34, "shortest_contact_between_layers_Å": 2.6}, "ground_state": {"method": "r²SCAN+rVV10", "program": "dft", "energy_above_hull_meV_per_atom": 0, "magnetic_order": "none"}, "notes_on_the_results": {"notes": ["Where the edges lie is less sure than the gap, since other valleys may come close.", "In HSE06, by the DFT code, at the same positions and without spin–orbit coupling, the layer's gap is 2.43 eV, indirect by 0.70 eV. The crystal's gap in HSE06 is 2.16 eV.", "In the DFT code's r²SCAN+rVV10, the layer's gap is 1.26 eV with spin–orbit coupling and 1.29 eV without.", "The shortest contact between the crystal's layers is Hg–O, which may be partly a chemical bond, unlike those in the van der Waals crystals of our tests.", "The remaining notes are on the crystal's structure and ground state.", "At its size, the gap in r²SCAN+rVV10 is typically 20 to 40% too narrow, by our tests, and can be under half the real one."]}, "run_times": {"this_property": ["r²SCAN+rVV10 single point, 4 runs: from 13 s (10 atoms, 16 k-points, cell with vacuum) to 39 s (30 atoms, 48 k-points) on 4 vCPUs, summing to 85 s.", "r²SCAN+rVV10 single point, 16 runs (30 atoms, 48 k-points): 10 to 39 s each on 16 vCPUs, summing to 4.7 min.", "r²SCAN+rVV10 relaxation in a fixed cell, 4 runs (10 atoms, 16 k-points, cell with vacuum): from 8 s to 11 s (both of those: 7 steps) on 16 vCPUs, summing to 36 s.", "r²SCAN+rVV10 single point with band energies, 2 runs (10 atoms, 16 k-points, bands at 26 k-points, cell with vacuum): 9 to 10 s each on 16 vCPUs (AMD EPYC).", "r²SCAN+rVV10 single point with band energies, 2 runs (10 atoms, 16 k-points, bands at 15 k-points, cell with vacuum): 44 to 78 s each on 4 vCPUs (Intel Xeon).", "HSE06 single point (10 atoms, 24 k-points, cell with vacuum): 41 s on 32 vCPUs (Intel Xeon).", "HSE06 single point with band energies (30 atoms, 36 k-points, bands at 1 k-point): 37 s on 16 vCPUs (AMD EPYC).", "r²SCAN+rVV10+SOC single point with band energies (10 atoms, 9 k-points, bands at 12 k-points, cell with vacuum): 34 s on 16 vCPUs (Intel Xeon).", "Together these used 2.4 vCPU-hours."]}}